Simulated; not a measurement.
{"title": "The residual resistivity of TiAl (L10) with O between the sites, 5.9 for each 100 of all its sites", "composition, at.%": {"Ti": 47.2, "Al": 47.2, "O": 5.6}, "the perfect crystal": "TiAl (L10), P4/mmm (123)", "series": ["The residual resistivity of TiAl (L10) with O between the sites", "The residual resistivity of TiAl (L10) with defects, about 6 for each 100 of all the crystal's sites", "The residual resistivity of conductors with O between the sites, about 6 for each 100 of all the crystal's sites"], "method": "The Kubo–Greenwood formula, summed by our own script on the levels and velocities of plane-wave PAW DFT in VASP 6.6.1, in r²SCAN, PBEsol and LDA, all on structures that PBEsol relaxed at 520 eV on 2×2×2 k-points. Each method has one self-consistent run on each cell, on 8 other inequivalent k-points, at 400 eV, with a Gaussian smearing of 0.1 eV and the PBE PAW datasets O, Al and Ti_pv. The runs have no spin, and no moments were tried. A periodic cell conducts perfectly by itself, so each one's conductivity, as a mean over directions, was summed with an added scattering rate η of 0.1 to 0.5 eV (a Lorentzian's half width), and fitted to 1/(ρ + aη) + cη. The result is the cells' mean ρ, and the extrapolation is our own. The atoms are at rest, so it leaves out phonons, as well as grain boundaries, surfaces, spin–orbit coupling and localisation beyond the cell.", "structures found by": "Three supercells of different shapes each had 102 Ti and 102 Al sites. In each, 12 O atoms were put at random, but at least 2.45 Å apart, on images of one place. That place is the lowest that the learned potential PET-MAD found for a lone one, by relaxing it from 6 holes and points between neighbours. Each cell was shaken and relaxed on PET-MAD, and PBEsol then relaxed its atoms and its cell. The disorder is frozen in, and wasn't annealed. We didn't calculate whether the crystal would hold so much, or would hold it in this form, so a real film may instead have other defects, clusters or a second phase.", "our tests": "We compared about 680 of our results with about 3 defects for each 100 sites, in PBEsol, with the dilute limit by another method and program, which they needn't match exactly. In hosts with ample carriers, about 530 defects with no spin gave a median of 0.99 times that limit, with four fifths between 0.78 and 1.22 times, and all between 0.3 and 2.5. Another 70 weak scatterers, whose limit is under 5 µΩ·cm, gave 0.8 to 2.3 times, and 34 that were run with spin 0.2 to 1.9. In semimetals and other hosts with few carriers, 46 gave 0.1 to 3.3 times. That leaves out the cases that we call unresolved and ten whose guests lay in another place, and no larger amount was compared. The functionals share these errors, so their spread is no bound on them.", "lab check": "This method narrowly passed its lab check on crystals. r²SCAN (or PBEsol, for three with moments) was off by a factor of 1.32 on average, where our limit for passing is 1.35, against the measured residual resistivities of 21 crystals with 2 to 26% of vacancies or solutes. It gave 0.6 to 1.3 times the measured value, but 3.5 times for one nitride whose perfect crystal is unstable. It put in the right order all ten pairs that differ only in amount, and whose measured values differ by over 20%. None had interstitials or exchanged atoms, and none was of NiAl, TiN, Ru, Mo, Rh or Ir.", "doubts": ["These cells have no spin, though r²SCAN gives their host or guest moments in some of our other runs. So r²SCAN's value may not be for its own lowest state."], "results": {"r²SCAN": {"the residual resistivity, in µΩ·cm": 65.7, "the same from each cell alone, µΩ·cm": [68.4, 62.4, 66.2], "the same from η of 0.2 to 0.6 eV, µΩ·cm": 69.9, "the same for the perfect crystal, which should give zero, µΩ·cm": 2.1, "states at the Fermi level, per eV and atom": 0.69, "the perfect crystal's states there": 0.75}, "PBEsol": {"the residual resistivity, in µΩ·cm": 62.9, "the same from each cell alone, µΩ·cm": [66.0, 59.4, 63.4], "the same from η of 0.2 to 0.6 eV, µΩ·cm": 66.9, "the same for the perfect crystal, which should give zero, µΩ·cm": 2.7, "states at the Fermi level, per eV and atom": 0.79, "the perfect crystal's states there": 0.89}, "LDA": {"the residual resistivity, in µΩ·cm": 62.5, "the same from each cell alone, µΩ·cm": [65.4, 59.1, 63.0], "the same from η of 0.2 to 0.6 eV, µΩ·cm": 66.5, "the same for the perfect crystal, which should give zero, µΩ·cm": 2.8, "states at the Fermi level, per eV and atom": 0.8, "the perfect crystal's states there": 0.91}}, "the methods' range, as % of their mean": 5, "the resistivity over the number of defects for each 100 of all the sites, µΩ·cm": {"r²SCAN": 11, "PBEsol": 11, "LDA": 11}, "the relaxed cells, in PBEsol": {"density, g/cm³": 3.95, "the perfect crystal's density, g/cm³": 3.94, "swelling over the perfect crystal with as many sites, % by volume (unsure by 0.5 points or more)": 2.2, "a guest's mean number of host atoms within 1.25 times its distance from the second nearest": {"Al": 1.2, "Ti": 4.0}, "the largest principal strain of any cell against the perfect crystal, at equal volumes, % (unsure by up to 2 points)": 0.4, "rms move of the atoms from their sites, Å": 0.09, "shortest and typical distance from an atom of the first element to the nearest of the second, Å": {"O–O": [2.74, 3.07], "O–Al": [1.82, 1.83], "O–Ti": [2.02, 2.05], "Al–Al": [2.7, 2.78], "Al–Ti": [2.61, 2.8], "Ti–Ti": [2.74, 2.78]}}, "the first cell": {"vectors, Å": [[0.009, 11.215, -8.204], [-14.031, -2.812, -4.098], [-5.611, 8.41, 12.31]], "atoms, Å": [["O", -11.22, 8.43, 1.5], ["O", -8.46, 5.61, 1.53], ["O", -5.63, 5.6, 1.62], ["O", -11.23, 8.36, 9.86], ["O", -11.22, 11.2, 1.53], ["O", -5.59, 8.34, 5.62], ["O", -16.9, 2.8, 1.52], ["O", -16.84, 5.57, 5.67], ["O", -14.06, 5.59, 5.76], ["O", -5.62, 8.41, -6.57], ["O", -14.03, 16.8, 1.67], ["O", -5.63, 5.6, 5.64], ["Al", -16.86, 13.96, -3.99], ["Al", -16.8, 5.65, -0.08], ["Al", -16.85, 5.61, 3.84], ["Al", -16.87, 16.82, 0.14], ["Al", -16.85, 8.42, 0.01], ["Al", -16.83, 8.44, 4.08], ["Al", -16.85, 11.22, -4.09], ["Al", -16.84, 11.2, 0.04], ["Al", -16.82, 11.22, 4.13], ["Al", -16.82, 14.02, 0.06], ["Al", -14.01, -0.01, -4.07], ["Al", -14.03, 11.2, -8.18], ["Al", -14.01, 2.78, -4.1], ["Al", -13.99, 2.79, -0.02], ["Al", -14.06, 13.98, -4.13], ["Al", -14.02, 5.6, -8.17], ["Al", -14.02, 5.59, -4.11], ["Al", -14.03, 5.6, 0.0], ["Al", -14.02, 5.6, 3.89], ["Al", -14.04, 5.59, 8.05], ["Al", -14.04, 8.4, -8.16], ["Al", -14.05, 8.42, -4.1], ["Al", -14.07, 8.41, -0.04], ["Al", -14.0, 8.44, 4.1], ["Al", -14.08, 8.41, 8.17], ["Al", -14.05, 11.22, -4.1], ["Al", -14.06, 11.2, -0.02], ["Al", -14.0, 11.22, 4.13], ["Al", -14.01, 13.97, -0.01], ["Al", -14.02, 14.01, 4.16], ["Al", -11.23, -0.03, -4.08], ["Al", -11.22, 11.2, -8.16], ["Al", -11.22, 2.77, -4.09], ["Al", -11.22, 2.78, 0.01], ["Al", -11.22, 2.8, 4.11], ["Al", -11.22, 5.59, -8.15], ["Al", -11.23, 5.58, -4.09], ["Al", -11.28, 5.55, -0.08], ["Al", -11.18, 5.63, 4.08], ["Al", -11.19, 16.77, -0.02], ["Al", -11.22, 8.4, -8.15], ["Al", -11.25, 8.41, -4.08], ["Al", -11.24, 8.4, -0.33], ["Al", -11.22, 8.43, 4.25], ["Al", -11.21, 8.41, 8.03], ["Al", -11.24, 11.23, -4.08], ["Al", -11.22, 11.24, -0.3], ["Al", -11.21, 11.18, 4.26], ["Al", -11.21, 14.04, -0.01], ["Al", -11.21, 13.93, 4.11], ["Al", -8.41, 11.18, -8.17], ["Al", -8.43, 2.79, -4.07], ["Al", -8.43, 2.74, -0.03], ["Al", -8.41, 2.84, 4.1], ["Al", -8.41, 5.59, -4.05], ["Al", -8.45, 5.59, -0.3], ["Al", -8.44, 5.62, 4.18], ["Al", -8.38, 16.82, 0.06], ["Al", -8.47, 8.39, -8.03], ["Al", -8.39, 8.41, -4.08], ["Al", -8.4, 8.47, -0.09], ["Al", -8.47, 8.4, 4.06], ["Al", -8.35, 8.41, 8.23], ["Al", -8.41, 11.25, -4.08], ["Al", -8.38, 11.25, -0.04], ["Al", -8.44, 11.22, 4.13], ["Al", -8.37, 11.21, 8.25], ["Al", -8.41, 14.01, 0.04], ["Al", -8.41, 14.01, 4.15], ["Al", -8.37, 16.79, 4.13], ["Al", -5.61, 11.24, -8.07], ["Al", -5.59, 2.83, -4.08], ["Al", -5.61, 2.73, -0.04], ["Al", -5.61, 2.79, 4.05], ["Al", -5.58, 5.63, -4.05], ["Al", -5.59, 5.6, -0.24], ["Al", -5.64, 5.59, 3.81], ["Al", -5.58, 16.84, 0.17], ["Al", -5.61, 8.39, -8.41], ["Al", -5.56, 8.41, -3.94], ["Al", -5.61, 8.48, -0.02], ["Al", -5.6, 8.44, 3.79], ["Al", -5.65, 8.4, 8.33], ["Al", -5.58, 11.2, -4.09], ["Al", -5.61, 11.26, 0.01], ["Al", -5.61, 11.26, 4.09], ["Al", -5.6, 11.18, 8.22], ["Al", -5.6, 14.04, 0.03], ["Al", -5.61, 14.02, 4.16], ["Al", -5.6, 16.81, 4.17], ["Al", -2.82, 11.2, -8.17], ["Al", -2.79, 2.79, 0.01], ["Al", -2.79, 13.98, -4.14], ["Al", -2.78, 5.61, -4.06], ["Al", -2.73, 5.6, -0.01], ["Al", -2.79, 5.61, 3.79], ["Al", -2.79, 8.41, -4.08], ["Al", -2.77, 8.44, 0.01], ["Al", -2.78, 11.21, -4.08], ["Al", -2.81, 11.25, 0.0], ["Al", -14.0, 8.41, -12.25], ["Al", -14.01, 2.8, -8.18], ["Ti", -15.45, 15.36, -1.96], ["Ti", -15.44, 7.04, 2.09], ["Ti", -15.48, 7.04, 6.2], ["Ti", -9.86, 9.81, -10.16], ["Ti", -15.43, 9.83, 2.07], ["Ti", -15.44, 9.82, 6.17], ["Ti", -15.45, 12.59, -2.0], ["Ti", -15.42, 12.61, 2.08], ["Ti", -9.8, 4.19, -6.11], ["Ti", -15.45, 15.38, 2.15], ["Ti", -12.61, 1.38, -2.03], ["Ti", -12.61, 12.61, -6.14], ["Ti", -12.63, 4.17, -2.08], ["Ti", -12.61, 4.18, 2.09], ["Ti", -12.57, 15.38, -2.04], ["Ti", -12.62, 7.0, -6.11], ["Ti", -12.69, 6.97, -2.07], ["Ti", -12.64, 7.0, 2.09], ["Ti", -12.58, 7.02, 6.24], ["Ti", -7.03, 9.8, -10.12], ["Ti", -12.64, 9.81, -6.12], ["Ti", -12.69, 9.81, -2.06], ["Ti", -12.63, 9.81, 2.09], ["Ti", -12.64, 9.84, 6.27], ["Ti", -7.06, 1.39, -2.06], ["Ti", -12.65, 12.63, -2.05], ["Ti", -12.64, 12.61, 2.08], ["Ti", -7.01, 4.21, -6.06], ["Ti", -12.61, 15.36, 2.15], ["Ti", -7.01, 6.97, -6.05], ["Ti", -9.84, 1.35, -2.03], ["Ti", -9.82, 12.61, -6.14], ["Ti", -9.85, 4.14, -2.05], ["Ti", -9.87, 4.16, 2.06], ["Ti", -9.79, 15.43, -2.02], ["Ti", -9.83, 6.99, -6.05], ["Ti", -9.83, 6.99, -2.06], ["Ti", -9.87, 7.01, 2.07], ["Ti", -9.78, 6.99, 6.26], ["Ti", -9.76, 18.19, 2.12], ["Ti", -9.84, 9.82, -6.05], ["Ti", -9.79, 9.85, -2.08], ["Ti", -9.81, 9.83, 2.07], ["Ti", -9.78, 9.82, 6.28], ["Ti", -4.17, 1.39, -2.04], ["Ti", -9.78, 12.68, -2.04], ["Ti", -9.79, 12.62, 2.07], ["Ti", -9.8, 12.62, 6.24], ["Ti", -9.8, 15.39, 2.12], ["Ti", -4.18, 6.98, -6.1], ["Ti", -7.02, 12.61, -6.09], ["Ti", -7.0, 4.16, -2.03], ["Ti", -7.07, 4.15, 2.03], ["Ti", -7.04, 15.4, -1.94], ["Ti", -6.98, 7.05, -2.01], ["Ti", -7.08, 7.06, 2.03], ["Ti", -7.03, 7.0, 6.26], ["Ti", -7.0, 18.23, 2.18], ["Ti", -7.03, 9.83, -6.04], ["Ti", -6.98, 9.87, -2.06], ["Ti", -7.04, 9.87, 2.08], ["Ti", -7.01, 9.81, 6.16], ["Ti", -7.0, 9.81, 10.35], ["Ti", -6.98, 12.66, -2.08], ["Ti", -7.01, 12.63, 2.09], ["Ti", -7.0, 12.61, 6.2], ["Ti", -1.36, 4.19, -2.05], ["Ti", -7.0, 15.41, 2.11], ["Ti", -6.99, 15.41, 6.2], ["Ti", -1.38, 9.81, -6.14], ["Ti", -4.19, 12.58, -6.12], ["Ti", -4.16, 4.19, -2.02], ["Ti", -4.18, 4.13, 2.03], ["Ti", -4.22, 15.38, -1.99], ["Ti", -4.15, 7.03, -1.97], ["Ti", -4.15, 7.06, 2.01], ["Ti", -4.24, 6.97, 6.29], ["Ti", -18.25, 15.4, -1.9], ["Ti", -4.16, 9.8, -6.09], ["Ti", -4.18, 9.85, -2.0], ["Ti", -4.2, 9.89, 2.05], ["Ti", -4.22, 9.85, 6.18], ["Ti", -18.27, 7.02, 6.23], ["Ti", -4.21, 12.63, -2.06], ["Ti", -4.22, 12.65, 2.08], ["Ti", -18.23, 9.82, 2.08], ["Ti", -12.61, 1.39, -6.13], ["Ti", -4.2, 15.41, 2.18], ["Ti", -18.22, 12.61, 2.08], ["Ti", -12.63, 7.0, -10.18], ["Ti", -1.39, 12.6, -6.16], ["Ti", -15.38, 1.37, -2.03], ["Ti", -15.43, 12.59, -6.15], ["Ti", -1.37, 7.01, -2.04], ["Ti", -15.37, 4.22, -2.05], ["Ti", -15.41, 4.18, 2.07], ["Ti", -15.43, 7.01, -6.11], ["Ti", -15.44, 7.03, -2.09], ["Ti", -15.44, 9.81, -6.13], ["Ti", -15.48, 9.82, -2.05], ["Ti", -12.63, 9.81, -10.18], ["Ti", -12.61, 4.18, -6.11]]}, "run_times": ["relaxations with the learned potential PET-MAD, and not DFT, 5 runs (59 to 216 atoms): 51 to 122 s each on 4 vCPUs (AMD EPYC).", "PBEsol relaxation, in VASP, 6 runs (204 to 216 atoms): 928 to 14,705 s each on 32 vCPUs (AMD EPYC, Intel Xeon).", "r²SCAN single point with optical matrix elements, in VASP, 6 runs (204 to 216 atoms): 2,212 to 6,091 s each on 32 vCPUs (AMD EPYC, Intel Xeon).", "PBEsol single point with optical matrix elements, in VASP, 6 runs (204 to 216 atoms): 2,200 to 4,526 s each on 32 vCPUs (AMD EPYC, Intel Xeon).", "LDA single point with optical matrix elements, in VASP, 6 runs (204 to 216 atoms): 1,680 to 4,403 s each on 32 vCPUs (AMD EPYC)."]}